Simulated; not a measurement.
{"material": "amorphous W₅₄Ta₃₈Ir₈", "nominal_atomic_percent": {"Ir": 8.0, "Ta": 38.0, "W": 54.0}, "how_its_cells_were_made": "The learned potential PET-MAD-S 1.6 cooled 6 melts of about 100 atoms (starting temperature 3200 to 3600 K) at 25 to 85 K/ps, with its pressure corrected to DFT's, to 45% of their starting temperature, and then to 300 K in a few ps. VASP, in r²SCAN at one k-point, without spin, then relaxed each glass's atoms and volume at 0 K. So fast a quench leaves more disorder than a real glass has, and the composition may really crystallise or unmix.", "cell": "Number 1 of 6. One cell's values scatter about the glass's.", "atoms_in_the_cell": {"Ir": 8, "Ta": 38, "W": 54}, "structure": {"method": "A learned potential's quench, relaxed in r²SCAN by VASP.", "cubic_cell_side_angstrom": 11.967, "positions_angstrom": {"Ir": [[5.75, 4.46, 3.06], [4.81, 5.01, 10.17], [2.84, 8.75, 6.77], [0.78, 0.85, 1.16], [3.11, 1.98, 0.85], [0.56, 1.76, 6.03], [9.48, 6.27, 0.83], [5.38, 11.27, 2.01]], "Ta": [[1.9, 4.02, 7.21], [10.62, 11.85, 5.99], [9.24, 3.97, 9.37], [8.1, 2.0, 11.6], [11.2, 8.91, 9.38], [4.27, 6.82, 3.58], [8.01, 0.95, 5.75], [10.01, 2.35, 4.1], [2.34, 1.14, 7.85], [1.88, 0.82, 10.6], [8.05, 9.39, 9.95], [7.14, 7.92, 7.56], [1.63, 11.22, 5.25], [0.32, 5.8, 0.96], [5.68, 11.72, 4.62], [6.09, 7.34, 10.25], [4.33, 6.52, 7.8], [9.09, 1.28, 8.62], [0.21, 3.01, 9.19], [5.61, 3.46, 0.58], [7.48, 3.28, 7.16], [0.99, 8.33, 11.58], [1.98, 10.23, 9.1], [3.53, 2.84, 10.03], [11.74, 5.89, 10.33], [10.39, 2.94, 6.88], [5.0, 6.03, 0.72], [8.92, 11.55, 3.48], [4.37, 11.9, 9.45], [0.24, 9.05, 6.83], [1.69, 7.28, 8.79], [8.41, 3.82, 1.9], [9.01, 6.78, 9.77], [6.13, 5.69, 5.71], [1.67, 8.34, 4.38], [7.86, 10.93, 0.75], [5.35, 8.73, 5.62], [5.29, 0.9, 11.96]], "W": [[11.2, 7.07, 5.03], [8.28, 7.27, 4.84], [2.87, 0.15, 2.89], [9.72, 8.2, 7.05], [4.81, 9.16, 8.64], [11.82, 0.37, 3.48], [10.73, 10.62, 1.5], [1.18, 3.44, 11.73], [1.84, 6.3, 6.02], [11.63, 7.94, 2.38], [3.04, 10.55, 0.33], [9.22, 10.66, 7.87], [11.06, 9.74, 4.28], [8.2, 4.23, 4.59], [2.54, 7.55, 1.67], [9.71, 11.38, 10.67], [9.9, 1.24, 1.48], [7.12, 1.5, 2.49], [2.5, 5.66, 11.17], [6.53, 10.8, 7.41], [3.56, 8.07, 10.93], [5.55, 10.12, 11.17], [11.06, 1.59, 11.04], [5.1, 8.58, 1.24], [9.12, 8.61, 2.59], [11.74, 11.88, 8.63], [7.54, 8.05, 0.39], [7.2, 6.5, 2.58], [3.78, 9.64, 3.5], [7.49, 5.04, 11.36], [5.49, 1.29, 7.38], [3.46, 1.66, 5.48], [10.15, 8.59, 11.83], [4.5, 2.13, 3.02], [11.43, 6.02, 7.74], [6.36, 2.67, 9.71], [0.24, 10.88, 11.33], [6.68, 9.22, 3.24], [11.7, 3.29, 2.11], [1.26, 5.67, 3.45], [7.12, 11.93, 9.86], [6.85, 5.33, 8.59], [1.26, 10.14, 2.3], [3.52, 4.33, 4.82], [4.65, 3.77, 7.48], [11.85, 4.39, 5.19], [3.94, 11.05, 6.77], [10.14, 5.53, 3.26], [5.95, 2.73, 5.07], [8.96, 5.6, 6.91], [10.29, 3.98, 11.84], [1.62, 2.53, 3.73], [3.01, 4.51, 1.87], [8.08, 9.91, 5.4]]}}, "density": {"method": "The volume that VASP's r²SCAN gave after the learned potential's quench.", "known_error": "Against 31 measured amorphous metals it was 3% high on average, and its root-mean-square error in a change was 9%.", "g_per_cm3": 17.8}, "resistivity": {"method": "Calculated by the Kubo–Greenwood formula, in r²SCAN without spin, by our plane-wave PAW DFT code, at 500 eV on a shifted 3×3×3 mesh. The formula's delta function is broadened to a half-width of 0.1 eV at 1/e of its height. The conductivity is averaged over the axes. The structure is VASP's relaxed one, with no thermal motion, so the temperature enters only by the Fermi function. Spin–orbit coupling, localisation beyond the cell, and a real sample's impurities, voids and surfaces are left out.", "known_error": "It narrowly missed our bar on 93 measured amorphous metals with under 40% of Mn, Fe and Co. It was about 10% low on average, and the root-mean-square error of the logarithm was 26% (32% among films), against 53% for one constant. By a split made afterwards, the 71 that are based on transition metals give 21% against 28%, with 83% of clearly different pairs in the right order, where our bar is 85%. All ten that measure over 300 µΩ cm came out at 0.4 to 0.7 of that. Only one of the 93 held nitrogen, and none was a boride or phosphide of an early transition metal.", "cautions": ["Some of these results are doubtful; see the notes after them."], "at_300_k_microohm_cm": 144.0, "at_other_broadenings_microohm_cm": {"0.05 eV": 152.0, "0.2 eV": 142.0, "0.4 eV": 139.0}, "notes_on_the_results": {"cautions": ["In this cell, Bragg reflections are stronger than in most of our glasses, and such partial order can lower the resistivity.", "Among the checked alloys that were calculated at 100 to 200 µΩ cm, one constant did as well as this method (22%), so a small difference from another such alloy may not be real."]}}, "density_of_states": {"method": "Our sums over the same levels, in r²SCAN without spin, by our plane-wave PAW DFT code, each broadened by exp(−x²/s²) with s = 0.15 eV, and counting both spins.", "known_error": "It wasn't checked against measurements. A measured Sommerfeld coefficient is larger than the bare one, by the electrons' coupling to vibrations and spins.", "at_the_fermi_level_per_ev_and_atom": 0.73}, "run_times": ["r²SCAN ground state and Kubo–Greenwood sums in our DFT code (100 atoms): 378 s on 16 vCPUs (AMD EPYC)."]}